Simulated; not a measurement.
{"material": "Cmc2₁ WP₂(111) on Fm-3m Ir₂P(111)", "family": "joints between two conductors", "design": {"substrate": "Ir2P", "film": "WP2", "fit": 1}, "method": "One abrupt interface between two stoichiometric slabs in vacuum, at 0 K, with the film strained to the substrate. Indices are on the axes of each space group's standard setting. Each crystal was relaxed beforehand in r²SCAN+rVV10 in VASP. The learned potential PET-MAD ranked its faces and endings, and with D3 chose the arrangement, and but for magnetic metals and some other magnets set the film's thinning and inner displacements and each slab's far face, which DFT holds as they are. r²SCAN+rVV10 in our DFT code (PAW, 480 eV, dipole correction) relaxed up to 6 Å on each side of the interface, and the same atoms of each slab alone, for up to three pairs of endings. The values are those of the pair with the highest work of separation less the cost of its two cuts, which is the potential's less what the bare slabs gain in DFT.", "check_against_measurements": {"summary": "The works were compared with published values for 30 pairs. The 6 pairs of solid elements, whose values rest on estimated surface energies, were 0.27 J/m² off (root mean square), but the 24 of a metal on a carbide, nitride or boride, mostly measured as liquid drops and then raised by 28% (the median by which the solid metals' calculated surface energies exceed their liquids' measured surface tensions), were 1.3 J/m² too high on average, and their differences hardly beat predicting none (1.15 against 1.26 J/m²). The work functions of 41 faces, nearly all of elements, were 0.31 eV off, and 0.11 eV too low on average. Works between other compounds, and the distance, are unchecked. About a fifth of the library was added after this comparison: most of its magnets, ordered alloys and semimetals, every crystal of over 24 atoms, and those with Pr, Nd or a noble gas.", "properties": {"work of separation": {"bar": "missed, with an error in a change of 1.18 J/m², against a bar of 0.45 and 1.44 for predicting no change", "least_change_taken_as_resolved": "1.45 J/m²"}, "contact potential": {"bar": "missed, with an error in a change of 0.41 eV, against a bar of 0.30 and 0.82 for predicting no change", "least_change_taken_as_resolved": "0.45 eV"}}}, "warnings": ["Nothing tests how far the two crystals would react in time, or whether this interface could be grown. Other faces, endings or oxygen contents can give very different values."], "caution": "Some of these results are doubtful; see the notes after them.", "substrate": {"formula": "Ir2P", "space_group": "Fm-3m", "lattice_lengths_A": [5.531, 5.531, 5.531], "face": "(111)", "cells_in_the_ending": 1, "outer_planes_before_relaxing": "Ir, P at 0.8 Å, Ir at 1.6 Å", "on_the_relaxed_bare_face": "each element's outermost atom lies at a depth of 0.0 Å for Ir and 0.7 Å for P", "bare_work_function_eV": 5.07}, "film": {"formula": "WP2", "space_group": "Cmc2_1", "lattice_lengths_A": [3.172, 11.144, 4.972], "face": "(111)", "cells_in_the_ending": 1, "outer_planes_before_relaxing": "P, W at 0.4 Å, WP₂ at 1.1 Å, P at 1.4 Å", "on_the_relaxed_bare_face": "each element's outermost atom lies at a depth of 0.0 Å for P and 0.6 Å for W", "note": "The lattice lengths are the unstrained crystal's, and the bare levels the strained film's.", "bare_work_function_eV": 4.67}, "fit": "3 cells of WP₂(111) on 8 of Ir₂P(111), with [11-2] along [10-1], in 106.0 Å² and 186 atoms; the film is strained by +3.2% and +1.3% in the plane and −1.0% along its normal", "values": {"work_of_separation_J_per_m2": 3.1, "shortest_distance_across_A": 2.2, "contact_potential_eV": -0.4}, "standard_errors": {}, "definitions": {"work_of_separation_J_per_m2": "The energy to part the interface into two relaxed slabs, with the film still strained.", "shortest_distance_across_A": "The shortest distance between an atom of the substrate and one of the film.", "contact_potential_eV": "The film's work function less the substrate's, on the bare faces that join."}, "search": ["the learned potential PET-MAD, with D3's dispersion, relaxed 32 placings, and has a work of separation of 3.34 J/m² for this one", "Ir₂P ends, before relaxing and in one cell of its face, in Ir, P at 0.8 Å, Ir at 1.6 Å", "WP₂ ends, before relaxing and in one cell of its face, in P, W at 0.4 Å, WP₂ at 1.1 Å, P at 1.4 Å"], "other_endings": [], "bonding": "shortest distance across 2.20 Å (P–Ir, the film's atom first); contacts within 1.17 times their covalent radii and 0.7 Å of both atoms' shortest: P–Ir 9.4 per nm² at 2.20–2.58 Å, W–Ir 6.6 per nm² at 2.36–3.19 Å, P–P 0.9 per nm² at 2.41 Å, W–P 0.9 per nm² at 2.69 Å", "structure": {"cell_A": [[-7.822, 0.0, 0.0], [3.911, -13.548, 0.0], [0.0, 0.0, 38.4]], "symbols": "Ir P Ir Ir P Ir Ir P Ir Ir P Ir Ir P Ir Ir P Ir Ir P Ir Ir P Ir Ir P Ir Ir P Ir Ir P Ir Ir P Ir Ir P Ir Ir P Ir Ir P Ir Ir P Ir Ir P Ir Ir P Ir Ir P Ir Ir P Ir Ir P Ir Ir P Ir Ir P Ir Ir P Ir Ir P Ir Ir P Ir Ir P Ir Ir P Ir Ir P Ir Ir P Ir Ir P Ir Ir P Ir P W P P W P P W P P W P P W P P W P P W P P W P P W P P W P P W P P W P P W P P W P P W P P W P P W P P W P P W P P W P P W P P W P P W P P W P P W P P W P P W P P W P P W P P W P", "substrate_atoms": 96, "positions_from_the_learned_potential_A": [[-1.95, -7.91, 7.19], [1.96, -10.16, 7.85], [0.0, -9.03, 8.75], [1.96, -10.16, 10.29], [0.0, -9.03, 11.11], [-1.96, -7.9, 11.9], [-0.01, -9.05, 13.51], [-1.95, -7.94, 14.3], [1.95, -10.2, 15.14], [-2.02, -8.0, 16.73], [-1.96, -10.15, 17.59], [0.01, -9.0, 18.42], [-3.91, -4.52, 7.19], [0.0, -6.78, 7.85], [-1.95, -5.65, 8.75], [0.0, -6.78, 10.29], [-1.96, -5.64, 11.11], [-3.91, -4.52, 11.9], [-1.94, -5.66, 13.51], [-3.92, -4.48, 14.24], [-0.01, -6.82, 15.15], [-3.92, -4.47, 16.61], [-3.92, -6.72, 17.25], [-1.91, -5.64, 17.96], [-5.86, -1.13, 7.19], [-1.95, -3.39, 7.85], [-3.91, -2.26, 8.75], [-1.95, -3.39, 10.29], [-3.91, -2.26, 11.11], [-5.87, -1.13, 11.9], [-3.9, -2.23, 13.48], [-5.87, -1.11, 14.28], [-1.94, -3.38, 15.05], [-5.85, -1.08, 16.72], [-5.83, -3.36, 17.53], [-3.88, -2.25, 18.33], [1.96, -7.91, 7.19], [-1.95, -10.16, 7.85], [-3.91, -9.03, 8.75], [-1.95, -10.16, 10.29], [-3.91, -9.03, 11.11], [1.96, -7.9, 11.9], [-3.92, -9.05, 13.51], [1.93, -7.94, 14.28], [-1.98, -10.2, 15.13], [1.99, -7.97, 16.7], [1.91, -10.21, 17.58], [-4.0, -9.14, 18.56], [0.0, -4.52, 7.19], [-3.91, -6.78, 7.85], [-5.86, -5.65, 8.75], [-3.91, -6.78, 10.29], [-5.87, -5.64, 11.11], [0.0, -4.52, 11.9], [-5.89, -5.65, 13.51], [0.02, -4.5, 14.28], [-3.93, -6.78, 15.01], [0.09, -4.48, 16.64], [0.08, -6.79, 17.5], [-5.79, -5.65, 18.21], [-1.95, -1.13, 7.19], [-5.86, -3.39, 7.85], [0.0, -2.26, 8.75], [-5.87, -3.39, 10.29], [0.0, -2.26, 11.11], [-1.96, -1.13, 11.9], [0.0, -2.24, 13.49], [-1.94, -1.11, 14.26], [-5.84, -3.33, 15.08], [-1.97, -1.1, 16.62], [-1.95, -3.35, 17.38], [-0.02, -2.2, 18.14], [0.0, -11.29, 7.19], [-7.82, -0.0, 7.85], [1.96, -12.42, 8.75], [-7.82, -0.0, 10.29], [1.96, -12.42, 11.11], [0.0, -11.29, 11.9], [1.96, -12.41, 13.5], [-0.01, -11.28, 14.29], [-3.9, -13.52, 15.1], [-0.03, -11.28, 16.73], [-3.9, -0.04, 17.38], [1.87, -12.49, 18.4], [-3.91, -11.29, 7.19], [-3.91, -0.0, 7.85], [-1.95, -12.42, 8.75], [-3.91, -0.0, 10.29], [-1.96, -12.42, 11.11], [-3.91, -11.29, 11.9], [-1.96, -12.41, 13.49], [-3.92, -11.28, 14.3], [-0.01, -13.52, 15.06], [-3.93, -11.28, 16.8], [3.89, -13.5, 17.45], [-1.94, -12.39, 18.46], [-6.6, -1.15, 31.21], [0.73, -3.52, 30.89], [-1.5, -2.76, 31.01], [-4.4, -1.23, 30.96], [-3.69, -3.6, 30.26], [-5.51, -5.26, 30.12], [0.6, -2.82, 28.71], [-3.7, -0.79, 28.56], [-2.19, -13.37, 28.53], [-5.07, -2.88, 28.31], [-4.39, -5.25, 27.75], [-2.25, -2.47, 27.39], [0.0, -13.53, 26.21], [-4.32, -2.46, 25.99], [-6.73, -1.51, 25.96], [-5.68, -4.58, 25.75], [-1.1, -11.47, 25.18], [-2.86, -4.17, 24.84], [-4.54, -1.7, 23.66], [-4.96, -4.16, 23.46], [0.48, -3.21, 23.44], [-2.41, -1.76, 23.16], [-1.72, -13.15, 22.63], [-7.38, -1.34, 22.3], [-5.14, -3.43, 21.1], [-1.69, -1.39, 20.9], [-4.04, -0.48, 20.94], [-3.11, -3.37, 20.33], [-6.19, -1.38, 20.18], [-0.05, -12.21, 19.8], [-2.68, -5.66, 31.21], [-3.18, -8.04, 30.89], [-5.41, -7.27, 31.01], [-0.49, -5.74, 30.96], [0.22, -8.11, 30.26], [-1.59, -9.78, 30.12], [-3.32, -7.34, 28.71], [0.21, -5.31, 28.56], [-2.19, -4.34, 28.53], [-1.16, -7.4, 28.31], [-0.48, -9.77, 27.75], [1.66, -6.99, 27.39], [0.0, -4.5, 26.21], [-0.41, -6.98, 25.99], [-2.82, -6.02, 25.96], [-1.77, -9.09, 25.75], [-1.1, -2.44, 25.18], [1.05, -8.7, 24.8], [-0.65, -6.2, 23.67], [-1.03, -8.69, 23.42], [-3.45, -7.75, 23.41], [1.48, -6.3, 23.21], [-1.68, -4.13, 22.69], [-3.53, -5.83, 22.39], [-1.3, -7.93, 21.04], [-5.65, -5.87, 20.95], [-0.13, -5.01, 20.89], [0.83, -7.94, 20.5], [-2.33, -5.73, 20.29], [-0.12, -3.02, 20.18], [1.23, -10.18, 31.21], [0.73, -12.55, 30.89], [-1.5, -11.79, 31.01], [-4.4, -10.26, 30.96], [-3.69, -12.63, 30.26], [-1.59, -0.75, 30.12], [0.6, -11.85, 28.71], [-3.7, -9.82, 28.56], [1.72, -8.85, 28.53], [2.75, -11.91, 28.31], [-0.48, -0.73, 27.75], [-2.25, -11.51, 27.39], [-3.91, -9.01, 26.21], [-4.32, -11.49, 25.99], [1.09, -10.54, 25.96], [-1.77, -0.06, 25.75], [-5.01, -6.96, 25.18], [-2.89, -13.2, 24.82], [-4.53, -10.75, 23.59], [2.87, -13.21, 23.4], [0.47, -12.24, 23.39], [-2.38, -10.78, 23.12], [2.22, -8.67, 22.55], [0.39, -10.38, 22.26], [2.71, -12.49, 20.78], [-1.67, -10.39, 20.73], [-4.04, -9.65, 20.81], [-2.95, -12.54, 20.53], [1.58, -10.36, 20.17], [-4.22, -7.08, 19.53]], "relaxed_positions_A": [[-1.95, -7.91, 7.19], [1.96, -10.16, 7.85], [0.0, -9.03, 8.75], [1.96, -10.16, 10.29], [0.0, -9.03, 11.11], [-1.96, -7.9, 11.9], [-0.01, -9.04, 13.53], [-1.95, -7.94, 14.3], [1.96, -10.21, 15.14], [-2.04, -8.02, 16.79], [-1.96, -10.19, 17.58], [0.01, -9.02, 18.47], [-3.91, -4.52, 7.19], [0.0, -6.78, 7.85], [-1.95, -5.65, 8.75], [0.0, -6.78, 10.29], [-1.96, -5.64, 11.11], [-3.91, -4.52, 11.9], [-1.93, -5.65, 13.51], [-3.92, -4.49, 14.25], [-0.03, -6.83, 15.19], [-3.92, -4.46, 16.63], [-3.93, -6.73, 17.27], [-1.93, -5.66, 17.98], [-5.86, -1.13, 7.19], [-1.95, -3.39, 7.85], [-3.91, -2.26, 8.75], [-1.95, -3.39, 10.29], [-3.91, -2.26, 11.11], [-5.87, -1.13, 11.9], [-3.9, -2.24, 13.5], [-5.87, -1.11, 14.29], [-1.94, -3.38, 15.07], [-5.84, -1.05, 16.78], [-5.83, -3.35, 17.55], [-3.88, -2.25, 18.38], [1.96, -7.91, 7.19], [-1.95, -10.16, 7.85], [-3.91, -9.03, 8.75], [-1.95, -10.16, 10.29], [-3.91, -9.03, 11.11], [1.96, -7.9, 11.9], [-3.92, -9.04, 13.51], [1.93, -7.94, 14.29], [-1.99, -10.19, 15.14], [2.0, -8.0, 16.75], [1.92, -10.22, 17.57], [-3.98, -9.16, 18.61], [0.0, -4.52, 7.19], [-3.91, -6.78, 7.85], [-5.86, -5.65, 8.75], [-3.91, -6.78, 10.29], [-5.87, -5.64, 11.11], [0.0, -4.52, 11.9], [-5.9, -5.63, 13.53], [0.01, -4.51, 14.3], [-3.92, -6.79, 15.03], [0.09, -4.49, 16.68], [0.1, -6.81, 17.52], [-5.78, -5.67, 18.26], [-1.95, -1.13, 7.19], [-5.86, -3.39, 7.85], [0.0, -2.26, 8.75], [-5.87, -3.39, 10.29], [0.0, -2.26, 11.11], [-1.96, -1.13, 11.9], [-0.0, -2.24, 13.5], [-1.95, -1.11, 14.26], [-5.85, -3.31, 15.12], [-1.97, -1.11, 16.64], [-1.96, -3.35, 17.38], [-0.04, -2.21, 18.18], [0.0, -11.29, 7.19], [-7.82, -0.0, 7.85], [1.96, -12.42, 8.75], [-7.82, -0.0, 10.29], [1.96, -12.42, 11.11], [0.0, -11.29, 11.9], [1.96, -12.42, 13.5], [-0.01, -11.28, 14.29], [-3.88, -13.51, 15.11], [-0.03, -11.29, 16.75], [-3.89, -0.02, 17.4], [1.85, -12.52, 18.44], [-3.91, -11.29, 7.19], [-3.91, -0.0, 7.85], [-1.95, -12.42, 8.75], [-3.91, -0.0, 10.29], [-1.96, -12.42, 11.11], [-3.91, -11.29, 11.9], [-1.97, -12.4, 13.49], [-3.92, -11.29, 14.3], [-0.03, -13.51, 15.07], [-3.92, -11.29, 16.83], [3.88, -13.51, 17.46], [-1.92, -12.39, 18.53], [-6.56, -1.11, 31.3], [0.77, -3.49, 30.98], [-1.47, -2.72, 31.1], [-4.36, -1.19, 31.05], [-3.66, -3.56, 30.34], [-5.47, -5.23, 30.2], [0.63, -2.78, 28.79], [-3.67, -0.76, 28.65], [-2.15, -13.34, 28.61], [-5.04, -2.84, 28.39], [-4.36, -5.21, 27.84], [-2.22, -2.44, 27.48], [0.04, -13.5, 26.29], [-4.29, -2.43, 26.07], [-6.7, -1.47, 26.05], [-5.65, -4.54, 25.84], [-1.07, -11.44, 25.27], [-2.84, -4.14, 24.92], [-4.52, -1.67, 23.73], [-4.94, -4.14, 23.53], [0.5, -3.19, 23.49], [-2.38, -1.74, 23.24], [-1.7, -13.13, 22.7], [-7.39, -1.33, 22.35], [-5.14, -3.4, 21.14], [-1.68, -1.39, 20.97], [-4.04, -0.5, 20.94], [-3.1, -3.38, 20.37], [-6.23, -1.38, 20.23], [-0.04, -12.17, 19.88], [-2.65, -5.63, 31.3], [-3.15, -8.0, 30.98], [-5.38, -7.24, 31.1], [-0.45, -5.71, 31.05], [0.26, -8.08, 30.34], [-1.56, -9.74, 30.2], [-3.28, -7.3, 28.79], [0.24, -5.27, 28.65], [-2.15, -4.3, 28.61], [-1.13, -7.36, 28.39], [-0.45, -9.73, 27.84], [1.69, -6.96, 27.48], [0.04, -4.46, 26.29], [-0.38, -6.94, 26.07], [-2.79, -5.99, 26.05], [-1.74, -9.06, 25.84], [-1.07, -2.41, 25.27], [1.07, -8.67, 24.87], [-0.62, -6.18, 23.74], [-1.01, -8.66, 23.49], [-3.41, -7.73, 23.47], [1.51, -6.29, 23.28], [-1.68, -4.13, 22.76], [-3.51, -5.8, 22.46], [-1.27, -7.93, 21.1], [-5.6, -5.87, 21.02], [-0.11, -5.06, 20.91], [0.88, -7.94, 20.57], [-2.35, -5.72, 20.3], [-0.14, -3.04, 20.22], [1.26, -10.14, 31.3], [0.77, -12.52, 30.98], [-1.47, -11.75, 31.1], [-4.36, -10.23, 31.05], [-3.66, -12.6, 30.34], [-1.56, -0.71, 30.2], [0.63, -11.82, 28.79], [-3.67, -9.79, 28.65], [1.76, -8.82, 28.61], [2.78, -11.88, 28.39], [-0.45, -0.7, 27.84], [-2.22, -11.47, 27.48], [-3.88, -8.98, 26.29], [-4.29, -11.46, 26.07], [1.12, -10.5, 26.05], [-1.74, -0.03, 25.84], [-4.98, -6.92, 25.27], [-2.86, -13.17, 24.89], [-4.5, -10.72, 23.67], [2.89, -13.18, 23.48], [0.5, -12.23, 23.46], [-2.36, -10.76, 23.21], [2.25, -8.64, 22.65], [0.42, -10.36, 22.34], [2.71, -12.48, 20.87], [-1.65, -10.4, 20.82], [-4.02, -9.65, 20.87], [-2.94, -12.55, 20.62], [1.58, -10.36, 20.24], [-4.21, -7.12, 19.63]], "largest_force_eV_per_A": 0.051}, "notes_on_the_results": {"warnings": ["The crystals have begun to react or mix, and the values include that. These atoms have lost at least half of their shortest bonds to their own crystal, and are bonded to the other: 2 P of WP₂ (from P to Ir)."]}, "run_times": ["structure search with the learned potential PET-MAD and D3 (186 atoms): 374 s on 16 vCPUs (AMD EPYC).", "r²SCAN+rVV10 relaxation of a slab in our DFT code, 3 runs (90 to 186 atoms): 83 to 449 s each on 16 vCPUs (Intel Xeon).", "r²SCAN+rVV10 single point of a slab in our DFT code (186 atoms): 499 s on 60 vCPUs (Intel Xeon).", "r²SCAN+rVV10 single point of a slab in our DFT code, 2 runs (90 to 96 atoms): 106 to 192 s each on 16 vCPUs (Intel Xeon)."]}